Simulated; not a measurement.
{"material": "amorphous SiO₂/largely crystalline HfO₂ with an oxide layer of 75% Ba and 25% Eu", "family": "dipole layers between amorphous silica and largely crystalline hafnia", "design": {"dopant": "Eu", "codopant": "Ba", "share": 75}, "added_cations_1e14_per_cm2": {"Ba": 5.44, "Eu": 1.81}, "method": "Learned potentials made this structure. NEP89 quenched the two films, and PET-MAD relaxed them, and then, with every mass set to 25 u, melted the middle of the stack at 5000 K, held it at 3200 K for 4.5 ps, cooled it to 1400 K in 9 ps and then to 100 K, and relaxed it. r²SCAN in VASP at 420 eV (PAW, Γ point, dipole correction) then relaxed it for up to 12 steps, towards 0.12 eV/Å. Atoms tagged 0 stayed where the potentials put them, and those tagged 2 moved as one body. A threshold shift is the vacuum step of a blank, which is the same stack with a layer of HfO₂, less this stack's. The learned potential is poor for open 4f shells, so it melted Y in place of Eu, and only the DFT relaxation tells the two apart. There Eu is trivalent, with its 4f electrons held in the core, so their levels are left out of the gap. Our DFT code has no PAW file of Eu, Gd or Yb with 4f in the core, so VASP calculated these cells. The undoped ones are our DFT code's.", "check_against_measurements": "This method missed its check: for six elements, differences between mean shifts were 0.32 V off, where 0.25 was allowed and predicting no change gives 0.44. That supports a large change's direction, and not its size. The other quantities are unchecked. No measured shift was compared for Ba. No measured shift was compared for Eu.", "limits": "There is no silicon channel, gate metal or fixed charge, and the layer was put at the interface by hand. The potentials have no explicit long-range electrostatics. PET-MAD's energies favour large dipoles more than r²SCAN's do, so it probably exaggerates differences between layers. The slab's free faces can set its gap. The melt's height is fixed by an assumed volume for each oxide, which the added thickness mostly repeats.", "note": "This is one small glass. Its step scatters from glass to glass by 0.6 to 1.2 V, depending on the layer, so only the mean of many is a prediction. A state's shares are of its weight inside VASP's PAW spheres, and another division would give other shares.", "zero_of_the_shifts": "The blank only adds HfO₂ to HfO₂, which should shift nothing, yet its vacuum step lies 0.26 ± 0.05 V from that of the stack with no layer, for an unknown cause. So the zero of these shifts is unsure by about that much, and those from the blank were mostly more negative than the measured ones.", "threshold_shift_of_all_cells_V": {"mean": -1.198, "standard_error": 0.086, "cells": 127, "mean_from_the_stack_with_no_layer": -0.934}, "r2SCAN": {"vacuum_step_hafnia_less_silica_eV": -1.179, "slab_gap_eV": 3.939, "highest_filled_state_shares": {"O": 0.94, "Si": 0.01, "Hf": 0.03, "Ba": 0.01, "Eu": 0.01}, "lowest_empty_state_shares": {"O": 0.14, "Si": 0.0, "Hf": 0.86, "Ba": 0.0, "Eu": 0.0}, "threshold_shift_V": 0.034, "largest_force_left_eV_per_angstrom": 0.304, "dopants": {"Ba": {"effective_coordination_number": 5.76, "oxygen_bond_angstrom": 2.729, "share_of_its_oxygens_on_Si": 0.68, "share_of_its_oxygens_on_Hf": 0.36}, "Eu": {"effective_coordination_number": 5.85, "oxygen_bond_angstrom": 2.376, "share_of_its_oxygens_on_Si": 0.36, "share_of_its_oxygens_on_Hf": 0.64}}, "Si_O_Si_bridges": 43, "oxygens_on_one_Si": 11, "O_O_bonds": 0}, "structure_from_the_learned_potentials": {"cell_angstrom": [10.5, 10.5, 30.0], "elements": "O O O O O O O O O Si O O Si Si O Si Si Si O O O O O O O Si O O O O O Si O O O O O O O O O O Si Si Si O Si O O O Si O O O Si Si O O Si Si Si O Si O Si Si O O Si O Si Si O Hf O O Hf Hf Hf O O Hf Hf O O O O Hf O O O O Hf Hf Hf Hf Hf O O O O Hf Hf O O O Hf O Hf O O O Hf Hf O O Hf O O Hf O Hf O O O Hf Hf O O O O O O Hf O O O O O O O O O O Ba Eu O Ba O O O Ba Ba O O O O Ba O Ba Eu", "tags": "01101110110101000101001000100111001000011100110111111101000100000100111121112212122111121122111111222112222212221121222222121221111122122212111111111111111111111", "positions_angstrom": [[2.528, 2.356, 8.016], [2.68, 7.44, 11.194], [8.762, 0.423, 10.776], [9.384, 2.866, 5.743], [4.605, 1.536, 13.685], [10.067, 1.696, 12.313], [8.011, 5.967, 15.848], [5.701, 1.542, 8.401], [2.156, 1.038, 12.513], [3.235, 7.736, 9.726], [9.777, 0.232, 6.013], [0.411, 4.938, 12.141], [1.121, 2.605, 8.79], [8.441, 1.868, 11.63], [4.651, 5.591, 5.473], [5.046, 5.304, 8.627], [5.757, 1.38, 6.788], [9.681, 9.8, 10.122], [10.267, 6.33, 7.828], [9.459, 8.372, 10.912], [6.161, 8.542, 8.131], [0.676, 4.146, 8.633], [5.396, 9.82, 12.689], [8.3, 8.687, 6.461], [2.06, 7.514, 8.614], [2.782, 2.344, 6.397], [3.16, 3.586, 12.89], [6.246, 7.569, 5.688], [6.214, 5.723, 7.596], [8.58, 6.222, 12.304], [0.696, 10.3, 10.628], [9.409, 4.942, 11.655], [2.756, 3.814, 5.709], [6.211, 10.37, 6.314], [5.112, 1.597, 11.156], [10.495, 1.789, 7.948], [9.468, 9.701, 8.467], [2.093, 6.323, 6.304], [4.251, 1.66, 6.175], [4.057, 9.148, 9.608], [1.268, 2.316, 10.361], [6.104, 7.97, 10.88], [6.706, 8.83, 6.634], [8.045, 3.649, 6.329], [5.642, 0.926, 12.563], [7.205, 1.411, 12.742], [3.29, 5.213, 6.292], [7.704, 8.599, 12.914], [8.675, 3.414, 15.137], [4.409, 6.665, 9.346], [3.01, 2.117, 13.497], [5.316, 4.327, 9.834], [6.447, 10.3, 10.009], [8.56, 3.591, 12.019], [1.117, 7.121, 7.343], [9.053, 7.818, 12.418], [1.428, 1.684, 5.748], [7.371, 4.934, 5.501], [9.78, 4.975, 8.595], [0.878, 1.176, 11.5], [6.162, 5.963, 5.99], [6.855, 2.518, 6.353], [9.676, 9.382, 6.896], [8.59, 4.231, 7.769], [10.389, 1.69, 6.317], [5.686, 8.945, 9.617], [3.717, 4.89, 7.822], [0.492, 8.458, 6.651], [6.162, 8.382, 12.46], [9.258, 5.232, 10.062], [6.19, 1.398, 9.905], [7.577, 4.381, 15.76], [3.594, 9.136, 24.527], [3.622, 4.504, 19.087], [10.246, 2.604, 20.055], [3.442, 4.89, 17.108], [1.845, 2.735, 24.097], [1.846, 7.984, 24.094], [0.277, 4.253, 19.087], [7.097, 6.695, 24.463], [2.173, 3.207, 19.589], [3.594, 5.32, 22.996], [5.345, 7.983, 24.095], [1.323, 0.544, 18.551], [8.847, 5.163, 19.009], [6.093, 4.574, 15.003], [6.951, 8.025, 19.913], [0.099, 0.07, 22.996], [9.063, 7.903, 18.422], [0.318, 3.731, 17.267], [0.093, 3.886, 24.52], [5.344, 9.45, 22.707], [1.711, 1.388, 20.276], [5.488, 1.255, 20.168], [5.303, 6.988, 20.478], [0.21, 9.347, 18.633], [6.968, 4.318, 19.164], [7.306, 2.597, 20.105], [0.096, 6.696, 24.463], [3.596, 1.446, 24.469], [1.846, 4.199, 22.705], [7.297, 9.279, 18.369], [2.394, 6.718, 17.03], [8.848, 9.454, 22.703], [1.847, 1.473, 22.515], [8.848, 6.725, 22.509], [8.845, 2.733, 24.09], [0.096, 9.137, 24.521], [8.824, 1.241, 20.413], [7.092, 3.884, 24.516], [5.342, 1.471, 22.509], [7.096, 1.444, 24.46], [8.934, 6.817, 20.252], [1.879, 7.123, 20.394], [5.345, 6.722, 22.511], [8.839, 0.111, 18.695], [5.344, 2.734, 24.09], [8.845, 4.202, 22.702], [8.851, 1.474, 22.507], [0.095, 5.319, 22.995], [1.848, 6.721, 22.511], [7.096, 0.068, 22.994], [0.092, 0.198, 20.889], [3.595, 3.887, 24.522], [3.747, 7.52, 15.858], [7.094, 5.319, 22.994], [3.595, 0.069, 23.0], [0.107, 5.602, 20.849], [5.831, 0.18, 18.54], [3.672, 8.054, 20.397], [5.398, 5.718, 18.88], [3.598, 0.677, 20.719], [1.848, 9.448, 22.703], [8.847, 7.986, 24.091], [7.091, 0.174, 20.914], [3.595, 6.694, 24.466], [0.096, 1.445, 24.466], [5.343, 4.201, 22.7], [3.63, 5.513, 20.866], [7.096, 9.135, 24.52], [5.0, 3.016, 19.133], [1.844, 5.707, 18.909], [0.112, 8.104, 20.411], [7.1, 5.59, 20.876], [2.57, 4.788, 10.787], [5.816, 6.876, 15.552], [5.497, 7.256, 13.397], [0.6, 4.333, 14.654], [10.116, 8.006, 13.611], [7.056, 8.503, 16.564], [0.86, 6.622, 15.866], [10.315, 1.478, 16.292], [4.706, 2.639, 16.315], [1.821, 8.122, 18.408], [10.406, 9.439, 16.655], [7.436, 2.326, 10.316], [2.336, 2.086, 14.955], [6.067, 4.49, 12.264], [7.079, 3.8, 17.237], [2.306, 8.404, 13.48], [9.382, 7.708, 15.936]]}, "structure_after_r2SCAN": {"cell_angstrom": [10.5, 10.5, 30.0], "elements": "O O O O O O O O O Si O O Si Si O Si Si Si O O O O O O O Si O O O O O Si O O O O O O O O O O Si Si Si O Si O O O Si O O O Si Si O O Si Si Si O Si O Si Si O O Si O Si Si O Hf O O Hf Hf Hf O O Hf Hf O O O O Hf O O O O Hf Hf Hf Hf Hf O O O O Hf Hf O O O Hf O Hf O O O Hf Hf O O Hf O O Hf O Hf O O O Hf Hf O O O O O O Hf O O O O O O O O O O Ba Eu O Ba O O O Ba Ba O O O O Ba O Ba Eu", "tags": "01101110110101000101001000100111001000011100110111111101000100000100111121112212122111121122111111222112222212221121222222121221111122122212111111111111111111111", "positions_angstrom": [[2.528, 2.356, 8.016], [2.709, 7.404, 11.197], [8.823, 0.365, 10.811], [9.384, 2.866, 5.743], [4.718, 1.472, 13.65], [10.131, 1.654, 12.322], [8.3, 6.176, 15.722], [5.701, 1.542, 8.401], [2.25, 1.09, 12.494], [3.242, 7.729, 9.73], [9.777, 0.232, 6.013], [0.53, 4.813, 11.991], [1.121, 2.605, 8.79], [8.513, 1.835, 11.618], [4.651, 5.591, 5.473], [5.046, 5.304, 8.627], [5.757, 1.38, 6.788], [9.74, 9.777, 10.106], [10.267, 6.33, 7.828], [9.525, 8.306, 10.788], [6.161, 8.542, 8.131], [0.676, 4.146, 8.633], [5.521, 9.758, 12.678], [8.3, 8.687, 6.461], [2.06, 7.514, 8.614], [2.782, 2.344, 6.397], [3.396, 3.602, 12.766], [6.246, 7.569, 5.688], [6.214, 5.723, 7.596], [8.756, 6.188, 12.32], [0.761, 10.29, 10.625], [9.496, 4.875, 11.635], [2.756, 3.814, 5.709], [6.211, 10.37, 6.314], [5.191, 1.541, 11.138], [10.495, 1.789, 7.948], [9.468, 9.701, 8.467], [2.093, 6.323, 6.304], [4.251, 1.66, 6.175], [4.088, 9.131, 9.65], [1.291, 2.305, 10.349], [6.19, 7.928, 10.852], [6.706, 8.83, 6.634], [8.045, 3.649, 6.329], [5.748, 0.864, 12.524], [7.292, 1.372, 12.74], [3.29, 5.213, 6.292], [7.844, 8.561, 12.851], [9.236, 3.805, 14.727], [4.422, 6.663, 9.342], [3.188, 2.164, 13.434], [5.335, 4.303, 9.804], [6.507, 10.271, 9.983], [8.616, 3.542, 11.955], [1.117, 7.121, 7.343], [9.187, 7.792, 12.312], [1.428, 1.684, 5.748], [7.371, 4.934, 5.501], [9.78, 4.975, 8.595], [0.94, 1.174, 11.497], [6.162, 5.963, 5.99], [6.855, 2.518, 6.353], [9.676, 9.382, 6.896], [8.59, 4.231, 7.769], [10.389, 1.69, 6.317], [5.723, 8.921, 9.628], [3.717, 4.89, 7.822], [0.492, 8.458, 6.651], [6.292, 8.316, 12.441], [9.242, 5.22, 10.057], [6.252, 1.368, 9.878], [8.058, 4.569, 15.468], [4.174, 9.517, 24.042], [4.203, 4.938, 18.564], [10.867, 3.025, 19.692], [4.109, 5.563, 16.611], [2.425, 3.117, 23.612], [2.426, 8.366, 23.609], [0.862, 4.649, 18.674], [7.677, 7.076, 23.978], [2.785, 3.596, 19.027], [4.174, 5.702, 22.511], [5.925, 8.365, 23.61], [1.866, 0.934, 18.124], [9.426, 5.564, 18.602], [6.518, 4.559, 14.851], [7.474, 8.44, 19.602], [0.679, 0.452, 22.511], [9.537, 8.361, 18.116], [0.794, 4.095, 16.888], [0.673, 4.267, 24.035], [5.924, 9.832, 22.222], [2.278, 1.81, 19.796], [6.058, 1.728, 19.776], [5.87, 7.322, 20.006], [0.69, 9.792, 18.274], [7.565, 4.682, 18.728], [7.864, 3.044, 19.799], [0.676, 7.078, 23.978], [4.176, 1.827, 23.984], [2.426, 4.581, 22.22], [7.782, 9.724, 18.096], [2.83, 7.25, 16.67], [9.428, 9.836, 22.218], [2.427, 1.854, 22.03], [9.428, 7.107, 22.024], [9.425, 3.115, 23.605], [0.676, 9.519, 24.036], [9.396, 1.695, 19.961], [7.672, 4.265, 24.031], [5.922, 1.853, 22.024], [7.676, 1.826, 23.975], [9.473, 7.208, 19.839], [2.39, 7.527, 19.954], [5.925, 7.104, 22.026], [9.358, 0.578, 18.253], [5.924, 3.116, 23.605], [9.425, 4.584, 22.217], [9.431, 1.856, 22.022], [0.675, 5.701, 22.51], [2.428, 7.103, 22.026], [7.676, 0.449, 22.509], [0.641, 0.592, 20.4], [4.175, 4.268, 24.038], [4.12, 8.156, 15.572], [7.674, 5.701, 22.51], [4.175, 0.45, 22.515], [0.7, 6.004, 20.399], [6.363, 0.716, 18.094], [4.237, 8.37, 19.894], [6.042, 6.114, 18.335], [4.172, 1.109, 20.249], [2.428, 9.83, 22.218], [9.427, 8.368, 23.606], [7.67, 0.572, 20.42], [4.175, 7.076, 23.982], [0.676, 1.826, 23.982], [5.923, 4.582, 22.215], [4.261, 5.835, 20.374], [7.676, 9.517, 24.035], [5.577, 3.456, 18.723], [2.41, 6.107, 18.466], [0.631, 8.493, 20.038], [7.653, 5.969, 20.421], [2.661, 4.768, 10.673], [6.02, 6.892, 15.609], [5.675, 7.146, 13.345], [1.206, 4.709, 14.421], [10.321, 8.117, 13.4], [7.434, 8.808, 16.418], [1.33, 7.056, 15.496], [10.639, 1.818, 15.915], [5.32, 2.467, 16.127], [2.281, 8.569, 18.083], [10.857, 9.772, 16.309], [7.524, 2.262, 10.268], [2.562, 2.237, 14.895], [6.16, 4.603, 12.192], [7.775, 3.826, 16.942], [2.475, 8.69, 13.371], [9.677, 8.0, 15.665]]}, "run_times": ["melt and quench of 2 cells with the learned potential PET-MAD, 64 runs (161 atoms): 1,944 to 5,264 s each on 4 vCPUs (AMD EPYC, Intel Xeon).", "r²SCAN relaxation in VASP, 128 runs (161 atoms): 1,142 to 6,429 s each on 16 vCPUs (AMD EPYC, Intel Xeon).", "HSE06 single point in VASP, 4 runs (161 atoms): 1,401 to 2,580 s each on 16 vCPUs (AMD EPYC)."]}